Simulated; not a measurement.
{"formula": "LaNi5Si2", "space_group": "Immm", "property": "electric field gradients and quadrupole couplings", "method": {"name": "r²SCAN", "program": "our DFT code", "known_error": "In our tests on 74 crystals, 83 quadrupole couplings of various elements lay typically 10% from the measured ones, and within 25% four times in five, though small ones can be far off."}, "notes": ["The gradients are for atoms at rest. Vzz is the tensor's principal value of largest size. A coupling is the size of eQVzz/h, for the isotope's tabulated quadrupole moment Q (Stone, IAEA, INDC(NDS)-0833, 2021). A site's number counts its element's sites in the structure's order."], "caution": "Some of these results are doubtful; see the notes after them.", "values": {"sites": {"La": {"Vzz_1e21_V_per_m2": 5.08, "asymmetry": 0.2, "Vzz_axis": "along b (towards a neighbouring Ni)", "isotope": "139La", "quadrupole_coupling_size_MHz": 25.3, "highest_NQR_line_MHz": 5.41}, "Ni1": {"Vzz_1e21_V_per_m2": -0.9, "asymmetry": 0.49, "isotope": "61Ni", "quadrupole_coupling_size_MHz": 3.53, "highest_NQR_line_MHz": 1.83}, "Ni2": {"Vzz_1e21_V_per_m2": 1.24, "asymmetry": 0.94, "isotope": "61Ni", "quadrupole_coupling_size_MHz": 4.86, "highest_NQR_line_MHz": 2.77}, "Si": {"Vzz_1e21_V_per_m2": 1.74, "asymmetry": 0.55}}}, "structure": {"cell": {"a": 3.667, "b": 6.532, "c": 9.27}, "sites": [["La", "2a", 0, 0, 0], ["Ni", "2d", 0.5, 0, 0.5], ["Ni", "8l", 0, 0.1862, 0.347], ["Si", "4j", 0.5, 0, 0.2615]], "relaxed_in": "r²SCAN", "starting_structure": "a calculated one from the Alexandria database"}, "ground_state": {"method": "r²SCAN", "program": "our DFT code", "energy_above_hull_meV_per_atom": 59, "magnetic_order": "none"}, "notes_on_the_results": {"notes": ["The gradient at Ni1 and Ni2 is less sure than the known error says. In our repeats of gradients over 0.3 × 10²¹ V/m² that passed our other checks, our DFT code's and VASP's sizes differed by over a quarter at 17 of 48 sites of Ni and 12 of 44 of Ir, against 4% of all others.", "At Ni1, Ni2 and Si, a coarser mesh of k-points may change the gradient by up to a quarter, or by 0.04 × 10²¹ V/m² where it is small.", "Where the asymmetry is near 1, Vzz's sign and axis say little."]}, "run_times": {"this_property": ["Our DFT code, r²SCAN single point with electric field gradients, 2 runs (8 atoms): 16 s (1,728 k-points) and 30 s (3,645 k-points) on 16 vCPUs (AMD EPYC)."]}}